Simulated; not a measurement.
{"material": "amorphous Sc₀.₉Al₀.₁O₁.₅ on monolayer WSe₂", "family": "amorphous insulators on monolayer channels", "design": {"channel": "WSe2", "host": "Sc", "guest": "Al", "share": 0.1, "nitrogen": 0}, "what": "one periodic stack of amorphous Sc₀.₉Al₀.₁O₁.₅ and monolayer WSe₂, with two interfaces", "formula": "Al5Sc45W12H8O79Se24", "method": "A stack is periodic, with one perfect trigonal prismatic sheet of 12 formula units between the two faces of a film of the insulator. The film was melted and quenched alone by the learned potential PET-MAD, with every mass set to 25 u, and four hydrogens on each face, which extra anions balance (two H₂O in an oxide). Restraints kept it within 21 Å, the anions apart, and each hydrogen on an anion near its face. That potential, with D3's dispersion, laid the sheet on the film and set the stack's height. Then r²SCAN+rVV10 relaxed its atoms for up to about eight steps at Γ, and r²SCAN at one other k-point lined up the sheet and the film's middle by the potentials at their atoms. The insulator's edges are medians over 6 cells of the glass alone, which PET-MAD quenched and r²SCAN relaxed. They are from PBE0 with 1/ε∞ of exact exchange, in one snapshot of PET-MAD's zero-point and 300 K vibrations. The sheet is cut from the 2H crystal, as r²SCAN+rVV10 relaxes that. Its edges are the free sheet's in HSE06, each moved as spin–orbit coupling moves r²SCAN's. The code is our DFT code, but for the crystal, the spin–orbit shifts and the glass's ε∞, which are VASP's.", "check_against_measurements": {"summary": "This method failed its check, against 20 barriers for holes by photoemission on MoS₂ and WS₂ of one or more layers. A change of insulator was 1.31 eV off (root mean square), where 0.5 was allowed and predicting no change gives 1.28. The values were 1.0 eV off, and the worst, one each of TiO₂ and ZnO, 2.5 eV. Three changes of channel on silica were 0.95 eV off, against 0.57. Six conduction edges by internal photoemission were from 0.4 eV too low to 1.4 eV too high. These figures are from before hydrogen was tethered to the anions in the melt. The channel's gap, which the barrier for electrons subtracts, is unchecked, as are the density, the permittivity and the bonds.", "properties": {}}, "caveats": ["The barriers rest on the dipoles of the film's faces, which the potential and the assumed amount of hydrogen set, and the standard errors leave that out. The potential feels no long-range field, and nothing keeps a film unpolarised. So a stack's barriers are for the film's middle, between faces whose own can differ by 2 eV. An insulator that is grown on a sheet may meet it quite differently, and its screening of the sheet's gap isn't included.", "A stack has a gap if r²SCAN gives it over 0.3 eV at its one k-point. The others are averaged in, and the mean is unsound if they are the majority.", "By our own rule, a cell is partly crystallised if its cations' strongest Bragg peak is over half a perfect crystal's. Glassy ones have 0.15 to 0.4 of it, and some lie between.", "The hybrid's gaps of these glasses can miss those of real films by about 2 eV either way. Silica's is 9.9 eV against a measured 8.9 (Afanas'ev and Stesmans, 2000).", "The quick quench leaves defects in some films, such as molecules of water, or silicon with under four anions."], "this_stack": {"electron_barrier_ev": 1.985, "hole_barrier_ev": 2.212, "r2scan_gap_at_one_k_point_ev": 2.256}, "mean_of_all_stacks": {"electron_barrier_ev": 2.127, "hole_barrier_ev": 2.07, "percent_with_a_gap": 100.0}, "partly_crystallised": false, "strongest_bragg_peak_of_the_cations": 0.271, "closest_pair_across_without_hydrogen": {"atoms": "Se–O", "angstrom": 2.92}, "hydrogens_on_no_anion": 0, "oxygens_with_two_or_more_hydrogens": 1, "quench_ps": 14.1, "structure_from_learned_potential": {"lattice_angstrom": [[11.424, 0.0, 0.0], [-5.712, 9.894, 0.0], [0.0, 0.0, 24.066]], "sites_fractional": [["W", 0.1818, 0.6803, 0.0707], ["Se", 0.847, 0.3471, 0.0013], ["Se", 0.8492, 0.3481, 0.1398], ["W", 0.3492, 0.0167, 0.0718], ["Se", 0.0161, 0.6817, 0.0024], ["Se", 0.0154, 0.6805, 0.1398], ["W", 0.1819, 0.1809, 0.0707], ["Se", 0.8503, 0.8486, 0.0012], ["Se", 0.8483, 0.8473, 0.1398], ["W", 0.3485, 0.5133, 0.0695], ["Se", 0.0153, 0.18, 0.0009], ["Se", 0.0153, 0.1816, 0.1399], ["W", 0.5187, 0.8494, 0.0711], ["Se", 0.1811, 0.5135, 0.0007], ["Se", 0.1807, 0.5123, 0.1383], ["W", 0.5156, 0.348, 0.0705], ["Se", 0.1825, 0.0142, 0.002], ["Se", 0.1815, 0.0149, 0.1405], ["W", 0.6838, 0.6812, 0.0698], ["Se", 0.3488, 0.3463, 0.001], ["Se", 0.3486, 0.3488, 0.1394], ["W", 0.849, 0.0145, 0.0708], ["Se", 0.5165, 0.682, 0.0009], ["Se", 0.517, 0.6801, 0.1379], ["W", 0.6822, 0.181, 0.071], ["Se", 0.352, 0.8513, 0.0045], ["Se", 0.3491, 0.8469, 0.1399], ["W", 0.848, 0.514, 0.0706], ["Se", 0.5155, 0.1809, 0.0018], ["Se", 0.5165, 0.1827, 0.1403], ["W", 0.0155, 0.8483, 0.0711], ["Se", 0.6825, 0.5139, 0.0009], ["Se", 0.6821, 0.5148, 0.1396], ["W", 0.0136, 0.3461, 0.0697], ["Se", 0.6831, 0.0152, 0.0015], ["Se", 0.6833, 0.0151, 0.1406], ["O", 0.262, 0.4345, 0.7268], ["O", 0.6324, 0.983, 0.6901], ["O", 0.2181, 0.6029, 0.334], ["O", 0.3498, 0.9035, 0.3647], ["O", 0.0962, 0.6067, 0.8018], ["Sc", 0.5642, 0.1554, 0.5119], ["Sc", 0.1458, 0.5164, 0.8655], ["Sc", 0.338, 0.684, 0.6346], ["O", 0.2678, 0.6771, 0.5487], ["O", 0.4973, 0.8763, 0.8072], ["Sc", 0.0064, 0.9708, 0.39], ["O", 0.7841, 0.955, 0.2908], ["O", 0.9739, 0.4488, 0.547], ["O", 0.8143, 0.5488, 0.7596], ["O", 0.9063, 0.6506, 0.873], ["O", 0.6215, 0.0852, 0.3984], ["Sc", 0.9344, 0.0042, 0.5337], ["Sc", 0.6706, 0.8348, 0.6617], ["Sc", 0.1625, 0.7402, 0.3908], ["O", 0.9957, 0.5702, 0.3518], ["O", 0.1786, 0.3724, 0.3644], ["O", 0.172, 0.0093, 0.6868], ["O", 0.0439, 0.1398, 0.7565], ["O", 0.662, 0.2538, 0.7565], ["Sc", 0.2932, 0.7817, 0.8138], ["O", 0.8278, 0.6432, 0.4633], ["Al", 0.0523, 0.4483, 0.3537], ["O", 0.8825, 0.9662, 0.6773], ["O", 0.5603, 0.4662, 0.6204], ["Sc", 0.6964, 0.7154, 0.4625], ["Sc", 0.476, 0.7094, 0.7661], ["O", 0.962, 0.8754, 0.7885], ["Sc", 0.9677, 0.2494, 0.8043], ["O", 0.5002, 0.5003, 0.4147], ["O", 0.3225, 0.2078, 0.7889], ["O", 0.9284, 0.1224, 0.3999], ["Sc", 0.6992, 0.6261, 0.5797], ["O", 0.7719, 0.0291, 0.5515], ["O", 0.2929, 0.2452, 0.5303], ["Sc", 0.2786, 0.8574, 0.5433], ["O", 0.3391, 0.605, 0.2444], ["O", 0.9119, 0.2957, 0.3276], ["Sc", 0.1051, 0.2739, 0.4397], ["Sc", 0.409, 0.6247, 0.5223], ["Sc", 0.1281, 0.5419, 0.49], ["Sc", 0.9798, 0.8545, 0.6428], ["O", 0.3167, 0.601, 0.8178], ["Al", 0.8153, 0.3988, 0.734], ["Sc", 0.6528, 0.3586, 0.6118], ["O", 0.2108, 0.8797, 0.4667], ["Sc", 0.051, 0.1528, 0.6694], ["O", 0.0643, 0.0324, 0.5951], ["O", 0.1389, 0.5634, 0.6529], ["O", 0.8186, 0.4227, 0.6616], ["O", 0.0295, 0.9462, 0.4759], ["O", 0.494, 0.952, 0.5074], ["Sc", 0.1493, 0.5264, 0.7326], ["O", 0.1911, 0.8737, 0.7849], ["Sc", 0.6783, 0.6005, 0.7342], ["Sc", 0.8552, 0.9563, 0.7628], ["Sc", 0.4041, 0.4549, 0.6633], ["O", 0.4077, 0.4815, 0.3123], ["O", 0.7684, 0.7135, 0.6557], ["O", 0.4348, 0.0296, 0.7274], ["Sc", 0.3593, 0.5703, 0.3799], ["Sc", 0.691, 0.7879, 0.3303], ["Sc", 0.2829, 0.1302, 0.6099], ["O", 0.7684, 0.2496, 0.49], ["Sc", 0.1833, 0.329, 0.5678], ["Sc", 0.2363, 0.8598, 0.7012], ["O", 0.3092, 0.7321, 0.7265], ["O", 0.5178, 0.7598, 0.3627], ["O", 0.2522, 0.4472, 0.4884], ["Sc", 0.4759, 0.2294, 0.7371], ["O", 0.5533, 0.5689, 0.5182], ["Sc", 0.9804, 0.7038, 0.7998], ["O", 0.5096, 0.4217, 0.7271], ["O", 0.3426, 0.8764, 0.6281], ["Al", 0.5392, 0.4709, 0.3448], ["Sc", 0.8213, 0.2301, 0.4103], ["O", 0.53, 0.5648, 0.8085], ["O", 0.9442, 0.3624, 0.8699], ["Sc", 0.6149, 0.0469, 0.766], ["Sc", 0.322, 0.3923, 0.796], ["O", 0.0168, 0.2098, 0.5147], ["Sc", 0.9282, 0.1303, 0.3131], ["O", 0.6121, 0.3541, 0.5242], ["O", 0.3553, 0.0611, 0.5495], ["Al", 0.019, 0.7774, 0.4875], ["O", 0.0166, 0.3978, 0.4282], ["O", 0.4856, 0.6608, 0.6835], ["Sc", 0.2524, 0.076, 0.4776], ["O", 0.0395, 0.7347, 0.6769], ["O", 0.449, 0.1913, 0.45], ["O", 0.2248, 0.7172, 0.8936], ["Sc", 0.1528, 0.0334, 0.7706], ["O", 0.3026, 0.6813, 0.4355], ["O", 0.0634, 0.7786, 0.5621], ["Sc", 0.9851, 0.577, 0.6169], ["Sc", 0.4669, 0.3797, 0.4874], ["O", 0.7919, 0.8056, 0.5366], ["O", 0.466, 0.2931, 0.336], ["O", 0.6563, 0.1791, 0.5911], ["Al", 0.6107, 0.904, 0.5341], ["O", 0.6818, 0.7845, 0.7487], ["O", 0.031, 0.6321, 0.4612], ["O", 0.8127, 0.5422, 0.5718], ["O", 0.089, 0.1039, 0.314], ["O", 0.7028, 0.6024, 0.3299], ["O", 0.3332, 0.5146, 0.5954], ["O", 0.155, 0.3467, 0.8414], ["O", 0.5392, 0.7915, 0.5901], ["O", 0.7358, 0.3863, 0.4049], ["O", 0.5711, 0.7938, 0.4762], ["O", 0.8013, 0.8359, 0.3976], ["Sc", 0.821, 0.4603, 0.4946], ["Sc", 0.5183, 0.0459, 0.6481], ["O", 0.4692, 0.2029, 0.6509], ["Sc", 0.5604, 0.2222, 0.3834], ["O", 0.7932, 0.0762, 0.7995], ["Sc", 0.8642, 0.234, 0.5629], ["O", 0.247, 0.2706, 0.6398], ["Sc", 0.485, 0.8756, 0.4186], ["Sc", 0.2621, 0.2619, 0.3378], ["O", 0.2007, 0.1656, 0.4139], ["O", 0.027, 0.8082, 0.3789], ["O", 0.0072, 0.258, 0.6197], ["O", 0.9521, 0.3688, 0.7481], ["Sc", 0.8578, 0.608, 0.3786], ["H", 0.376, 0.8963, 0.3274], ["H", 0.4114, 0.6704, 0.2216], ["H", 0.2509, 0.6166, 0.2952], ["H", 0.3758, 0.5544, 0.2662], ["H", 0.5611, 0.6077, 0.8442], ["H", 0.8788, 0.3921, 0.8687], ["H", 0.283, 0.7609, 0.925], ["H", 0.9477, 0.693, 0.9076]]}, "structure_after_r2scan": {"lattice_angstrom": [[11.424, 0.0, 0.0], [-5.712, 9.894, 0.0], [0.0, 0.0, 24.066]], "sites_fractional": [["W", 0.1978, 0.6646, 0.0909], ["Se", 0.8642, 0.3319, 0.0211], ["Se", 0.8645, 0.3315, 0.1603], ["W", 0.3648, 0.0004, 0.0905], ["Se", 0.0315, 0.6654, 0.0217], ["Se", 0.0319, 0.665, 0.1606], ["W", 0.198, 0.1652, 0.0914], ["Se", 0.866, 0.8326, 0.0213], ["Se", 0.865, 0.8315, 0.1607], ["W", 0.365, 0.4985, 0.091], ["Se", 0.0311, 0.1642, 0.0217], ["Se", 0.0303, 0.1653, 0.1607], ["W", 0.5329, 0.8322, 0.0909], ["Se", 0.1979, 0.4981, 0.0211], ["Se", 0.1962, 0.4965, 0.1596], ["W", 0.532, 0.3326, 0.0911], ["Se", 0.1976, 0.9992, 0.0214], ["Se", 0.1985, 0.9989, 0.1607], ["W", 0.7, 0.6653, 0.0904], ["Se", 0.3646, 0.3316, 0.0218], ["Se", 0.365, 0.3323, 0.1608], ["W", 0.8643, 0.9979, 0.0912], ["Se", 0.5322, 0.6651, 0.0214], ["Se", 0.5346, 0.6655, 0.1595], ["W", 0.6981, 0.1651, 0.0907], ["Se", 0.3657, 0.8327, 0.0221], ["Se", 0.365, 0.8339, 0.1592], ["W", 0.865, 0.4984, 0.0909], ["Se", 0.5319, 0.1664, 0.0213], ["Se", 0.5318, 0.1658, 0.1603], ["W", 0.032, 0.8322, 0.0911], ["Se", 0.6988, 0.4982, 0.0212], ["Se", 0.6989, 0.499, 0.1605], ["W", 0.0303, 0.331, 0.0904], ["Se", 0.6988, 0.9986, 0.0213], ["Se", 0.6979, 0.999, 0.1605], ["O", 0.2676, 0.4481, 0.7218], ["O", 0.627, 0.985, 0.6825], ["O", 0.2042, 0.6017, 0.3336], ["O", 0.3408, 0.8977, 0.3595], ["O", 0.0971, 0.6114, 0.7985], ["Sc", 0.5587, 0.1592, 0.5037], ["Sc", 0.142, 0.5198, 0.8605], ["Sc", 0.3313, 0.6848, 0.6271], ["O", 0.2608, 0.6798, 0.5428], ["O", 0.4929, 0.8777, 0.8], ["Sc", 0.0027, 0.9751, 0.3831], ["O", 0.7793, 0.9599, 0.2863], ["O", 0.9671, 0.4518, 0.5415], ["O", 0.817, 0.5535, 0.7583], ["O", 0.9389, 0.6816, 0.8759], ["O", 0.6113, 0.0912, 0.3937], ["Sc", 0.935, 0.0144, 0.5302], ["Sc", 0.6654, 0.8375, 0.6542], ["Sc", 0.1493, 0.7405, 0.3835], ["O", 0.9812, 0.5694, 0.3452], ["O", 0.1653, 0.3687, 0.3564], ["O", 0.1671, 0.012, 0.6818], ["O", 0.0379, 0.1418, 0.7506], ["O", 0.6583, 0.2565, 0.7511], ["Sc", 0.2928, 0.7852, 0.8115], ["O", 0.8281, 0.6518, 0.459], ["Al", 0.0375, 0.4476, 0.3485], ["O", 0.8773, 0.9637, 0.6707], ["O", 0.5374, 0.4572, 0.602], ["Sc", 0.714, 0.7438, 0.4612], ["Sc", 0.4681, 0.7082, 0.7587], ["O", 0.956, 0.8748, 0.7811], ["Sc", 0.958, 0.2503, 0.7998], ["O", 0.4551, 0.4632, 0.4033], ["O", 0.3194, 0.2172, 0.7796], ["O", 0.9204, 0.1222, 0.3942], ["Sc", 0.6887, 0.625, 0.5724], ["O", 0.7681, 0.0339, 0.5475], ["O", 0.2845, 0.247, 0.5243], ["Sc", 0.2741, 0.8618, 0.5378], ["O", 0.364, 0.666, 0.2508], ["O", 0.8982, 0.2945, 0.3231], ["Sc", 0.1003, 0.2775, 0.4338], ["Sc", 0.4059, 0.6355, 0.5121], ["Sc", 0.1208, 0.5429, 0.4853], ["Sc", 0.9728, 0.854, 0.6359], ["O", 0.3172, 0.6053, 0.8155], ["Al", 0.8109, 0.4031, 0.7298], ["Sc", 0.6446, 0.3606, 0.6061], ["O", 0.2035, 0.8823, 0.4614], ["Sc", 0.0471, 0.1531, 0.6636], ["O", 0.0638, 0.0374, 0.5904], ["O", 0.1327, 0.5649, 0.6473], ["O", 0.8119, 0.4277, 0.6573], ["O", 0.0193, 0.9468, 0.4704], ["O", 0.4853, 0.9542, 0.5029], ["Sc", 0.1446, 0.5294, 0.7271], ["O", 0.1896, 0.878, 0.781], ["Sc", 0.6841, 0.6079, 0.7293], ["Sc", 0.8493, 0.9571, 0.7564], ["Sc", 0.4043, 0.4615, 0.6553], ["O", 0.3977, 0.4888, 0.3017], ["O", 0.7567, 0.706, 0.6498], ["O", 0.4307, 0.0333, 0.7207], ["Sc", 0.3488, 0.5642, 0.375], ["Sc", 0.6859, 0.7885, 0.3239], ["Sc", 0.2803, 0.1368, 0.6039], ["O", 0.764, 0.2521, 0.4838], ["Sc", 0.1797, 0.3346, 0.562], ["Sc", 0.2326, 0.8627, 0.6967], ["O", 0.3025, 0.7332, 0.7228], ["O", 0.5129, 0.7567, 0.3573], ["O", 0.2444, 0.449, 0.482], ["Sc", 0.4743, 0.2349, 0.73], ["O", 0.5559, 0.5829, 0.5032], ["Sc", 0.983, 0.7107, 0.798], ["O", 0.5291, 0.4305, 0.7114], ["O", 0.3363, 0.8778, 0.6227], ["Al", 0.5227, 0.4677, 0.3345], ["Sc", 0.8137, 0.2248, 0.4051], ["O", 0.5231, 0.5584, 0.7985], ["O", 0.9403, 0.3639, 0.8667], ["Sc", 0.6093, 0.0492, 0.7589], ["Sc", 0.3123, 0.395, 0.7919], ["O", 0.011, 0.2145, 0.5086], ["Sc", 0.9251, 0.1356, 0.3068], ["O", 0.6083, 0.3565, 0.5164], ["O", 0.3501, 0.0656, 0.5432], ["Al", 0.015, 0.7805, 0.4827], ["O", 0.0091, 0.4001, 0.4225], ["O", 0.48, 0.6657, 0.6751], ["Sc", 0.2459, 0.079, 0.4715], ["O", 0.0347, 0.738, 0.6715], ["O", 0.4411, 0.1956, 0.443], ["O", 0.2271, 0.7165, 0.8943], ["Sc", 0.1484, 0.0364, 0.7648], ["O", 0.313, 0.6837, 0.4342], ["O", 0.0566, 0.7803, 0.557], ["Sc", 0.9775, 0.5792, 0.612], ["Sc", 0.4599, 0.383, 0.4819], ["O", 0.7954, 0.8146, 0.5374], ["O", 0.4582, 0.2916, 0.3242], ["O", 0.6509, 0.1845, 0.5841], ["Al", 0.6066, 0.9134, 0.5289], ["O", 0.6746, 0.7871, 0.7419], ["O", 0.029, 0.6364, 0.4546], ["O", 0.8045, 0.5433, 0.5665], ["O", 0.0827, 0.1032, 0.3085], ["O", 0.688, 0.601, 0.3259], ["O", 0.3311, 0.5202, 0.5869], ["O", 0.1469, 0.3494, 0.835], ["O", 0.534, 0.7933, 0.582], ["O", 0.7258, 0.3963, 0.4009], ["O", 0.5824, 0.8146, 0.4691], ["O", 0.7997, 0.8379, 0.3896], ["Sc", 0.8134, 0.4626, 0.4884], ["Sc", 0.5124, 0.0479, 0.6412], ["O", 0.4646, 0.2042, 0.6445], ["Sc", 0.5554, 0.232, 0.3765], ["O", 0.7864, 0.0771, 0.7925], ["Sc", 0.858, 0.2386, 0.558], ["O", 0.2432, 0.2766, 0.6347], ["Sc", 0.4813, 0.8756, 0.412], ["Sc", 0.2553, 0.2621, 0.3322], ["O", 0.1902, 0.1645, 0.4081], ["O", 0.0215, 0.8109, 0.3715], ["O", 0.0017, 0.2575, 0.6136], ["O", 0.9479, 0.3732, 0.7436], ["Sc", 0.8456, 0.61, 0.373], ["H", 0.3655, 0.9134, 0.3208], ["H", 0.4372, 0.7522, 0.2635], ["H", 0.2467, 0.6293, 0.2962], ["H", 0.3836, 0.5939, 0.2663], ["H", 0.5527, 0.6024, 0.8342], ["H", 0.8721, 0.39, 0.8688], ["H", 0.2871, 0.7532, 0.9257], ["H", 0.0022, 0.6986, 0.9054]]}, "definitions": "The barrier for holes is the channel's valence edge less the insulator's, and that for electrons is the insulator's conduction edge less the channel's. By our own rule, the glass's valence edge passes over one filled level for every 20 anions, which in oxides usually puts it 0.2 to 0.7 eV under the highest, and with nitrogen can put it further. Its conduction edge passes over up to as many empty levels that are spread over fewer than ten atoms.", "run_times": ["r²SCAN and HSE06 on the channel in our DFT code, 2 runs (3 to 12 atoms): 24 to 45 s each on 16 vCPUs (AMD EPYC, Intel Xeon).", "melt, quench and vibrations of the glass with PET-MAD, 6 runs (105 atoms): 1,690 to 1,758 s each on 4 vCPUs (AMD EPYC).", "r²SCAN relaxation of the glass in our DFT code, 6 runs (105 atoms): 90 to 302 s each on 16 vCPUs (AMD EPYC, Intel Xeon).", "levels of the glass in our DFT code, once with HSE06 and twice with dielectric-dependent PBE0, 6 runs (105 atoms): 228 to 776 s each on 16 vCPUs (AMD EPYC, Intel Xeon).", "melt and quench of the film with PET-MAD, 16 runs (137 atoms): 1,445 to 3,512 s each on 4 vCPUs (AMD EPYC).", "relaxation of the sheet on the film with PET-MAD and D3, 16 runs (173 atoms): 386 to 1,202 s each on 4 vCPUs (AMD EPYC).", "r²SCAN+rVV10 relaxation of the stack in our DFT code, 16 runs (173 atoms): 85 to 208 s each on 16 vCPUs (AMD EPYC, Intel Xeon)."]}